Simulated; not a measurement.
{"fragment": "CH3CH2CH2CH2", "formula": "C4H9", "face": "θ-CuAl₂(001)", "about": "Part of a network of reactions for the thermal atomic layer deposition of CuAl2 on itself. The slab was cut from the crystal at rev-vdW-DF2's lattice (a = 6.044, c = 4.870 Å), and is 7.1 Å thick, with its lowest 55% of atoms held and Al outermost. In rev-vdW-DF2 it had the lowest surface energy of 29 endings of 9 low-index faces that aren't polar, each in its smallest cell, at chemical potentials midway between those of the film's equilibria with its two neighbouring solids. In rev-vdW-DF2's tests of this slab with Cl, CO and an adatom, a finer k-mesh than the energies' moved an energy of adsorption by up to 0.07 eV (5.8%), a wider cell (where the site was the same) by 0.02 eV (1.8%), and more held layers by 0.10 eV (8.0%), where the percentages are of those energies' mean size. The film is taken to be this form of the crystal, though it may grow in another, or be amorphous.", "method": "Plane-wave PAW DFT. rev-vdW-DF2 made the structures and vibrations, from starts that learned potentials proposed, and r²SCAN+rVV10, optB88-vdW and RPBE are single points on those structures. optB88-vdW is close kin to rev-vdW-DF2, so their agreement shows little, and RPBE has no dispersion, so it binds large fragments too weakly. A star marks what is adsorbed. Each fragment is alone in its cell on a clean face, where a film that grows is crowded and rough. Energies are electronic, with no zero-point energy unless they say so. The slab is Al64Cu24, with its lowest 48 atoms held, in a cell of 1.46 nm² by 25 Å, with a dipole correction. Its k-mesh is 3×3 for structures and 3×3 for energies, which are extrapolated from a Gaussian smearing of 0.2 eV. Each energy had a search for lower electronic states. rev-vdW-DF2's also tested for a magnet, and the other methods have spin only where it found one. Free molecules and solids were relaxed in rev-vdW-DF2 too, in cells and meshes of their own, and each method has one cutoff for them and the slab. Atoms count as bonded within 1.22 times the sum of their covalent radii plus 0.1 Å, and hollows of different stacking aren't told apart. Wavenumbers are with the slab held still, so by the reduced mass the stretch of a bond to one of its atoms is too low, by up to about half where that atom is much the lighter.", "search": "The learned potential PET-MAD relaxed 112 starts, which were made by docking it at random sites. It then tried 64 changes to the lowest. Another learned potential relaxed 144 more starts. DFT relaxed 5 of the proposed structures.", "known_errors": ["Against 9 binding energies of H, O and small molecules on Ru, Rh and Ir, derived from measurements, the mean absolute error was 0.33 eV (29% of the mean size) in rev-vdW-DF2, 0.49 (43%) in r²SCAN+rVV10, 0.33 (29%) in optB88-vdW and 0.29 (25%) in RPBE. In rev-vdW-DF2, all of them were too strong. RPBE's error is mostly that of NH₃ and two alkanes, which it binds too weakly or not at all. In rev-vdW-DF2, 7 differences between them of over 0.2 eV (0.61 on average) were 25% off, and 100% had the right sign. So rev-vdW-DF2 missed our pass mark (0.2 eV and 25%, with differences under 50% off and 85% right in sign). Trends between faces are barely tested. No measured case had a halogen, a precursor or a large ligand, or was on Mo or a compound.", "A random 75 early fragments were searched again, about three times as hard and from another seed. In rev-vdW-DF2 that found a state over 0.1 eV lower (3% of a mean formation energy) in 6 of them, by at most 0.8 eV. The larger ones among them had had about 50 to 65 starts on PET-MAD, where later ones have 112."], "formation_energy_eV": {"reaction": "4 CH4(g) → CH3CH2CH2CH2* + 3.5 H2(g)", "rev-vdW-DF2": 1.99, "r²SCAN+rVV10": 2.32, "optB88-vdW": 1.88, "RPBE": 3.04, "range": "1.16 eV, 50% of their mean size (0.44 eV without RPBE)", "signs": "agree"}, "in_rev-vdW-DF2": {"bonded": "C to 1 Al", "bonds_to_the_slab_Å": {"C1–Al(s)": [2.03]}, "own_bonds_Å": {"C1–C4": 1.53, "C4–C7": 1.53, "C7–C10": 1.52}, "bader_charge_e": -0.75, "bader_charges_e": {"C1": -0.63, "C4": 0.05, "C7": 0.05, "C10": 0.03}, "work_function_eV": {"clean": 4.06, "with_it": 4.0}, "largest_move_of_a_slab_atom_Å": 0.57, "structure_Å": "C1 0.00 0.00 2.46; H2 0.95 -0.33 2.94; H3 -0.06 1.09 2.62; C4 -1.18 -0.70 3.15; H5 -2.12 -0.51 2.57; H6 -1.37 -0.27 4.15; C7 -0.99 -2.20 3.30; H8 -0.13 -2.40 3.96; H9 -0.70 -2.63 2.31; C10 -2.23 -2.93 3.81; H11 -2.54 -2.54 4.79; H12 -3.08 -2.79 3.12; H13 -2.06 -4.01 3.91; Al(s) 0.22 -0.31 0.48"}, "run_times": ["a search for a fragment's poses with the learned potential PET-MAD (101 atoms): 757 s on 16 vCPUs (AMD EPYC).", "relaxations with a learned potential, and not DFT (101 atoms): 10 s on one shared H100.", "rev-vdW-DF2 relaxation of a slab, 6 runs (88 to 101 atoms): 45 to 512 s each on 16 vCPUs (AMD EPYC).", "rev-vdW-DF2 single point on a slab, with a search for lower electronic states, 3 runs (88 to 101 atoms): 29 to 282 s each on 16 vCPUs (AMD EPYC).", "r²SCAN+rVV10 single point on a slab, with a search for lower electronic states, 2 runs (88 to 101 atoms): 112 to 181 s each on 16 vCPUs (AMD EPYC).", "optB88-vdW single point on a slab, with a search for lower electronic states, 2 runs (88 to 101 atoms): 32 to 59 s each on 16 vCPUs (AMD EPYC).", "RPBE single point on a slab, with a search for lower electronic states, 2 runs (88 to 101 atoms): 34 to 45 s each on 16 vCPUs (AMD EPYC).", "rev-vdW-DF2 force constants of an adsorbate by finite differences in the DFT code, 3 runs (101 atoms): 650 to 810 s each on 16 vCPUs (AMD EPYC)."]}